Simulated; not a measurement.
{"formula": "Bi2FeF8", "space_group": "C2/m", "property": "refractive index and optical absorption", "method": {"name": "r²SCAN+U+rVV10 by independent particles, moved to HSE06's gap, without excitons, local fields, phonons or spin–orbit coupling", "program": "dft", "known_error": "We have no test on magnets, and in our tests on 54 other crystals with direct gaps over 1.2 eV, it missed the refractive index measured below the gap by 3% on average."}, "notes": ["In a magnet one shift for all transitions is crude, and those within an ion's own shell, which colour many such crystals, are missing. If p, d or f levels of Bi form a band edge, spin–orbit coupling mixes them, which can brighten a weak or forbidden transition, though not one that parity forbids, and can shrink the spread between polarisations.", "The onsets share the error of HSE06's gap. In our tests on 44 magnetic insulators of 3d metals, HSE06 missed the measured gap, mostly an edge of absorption, by 0.7 eV on average, and was usually too wide.", "The remaining notes are on the crystal's structure and ground state.", "In our tests on five chlorides and bromides, the gap in r²SCAN with a U was up to 1.5 eV too narrow. We have tested no fluoride, whose gap may be several eV too narrow.", "With spin–orbit coupling a gap in r²SCAN+U+rVV10 is usually too narrow, so it needn't be nearer the real one than the gap without.", "r²SCAN+U+rVV10 can choose the wrong magnetic order, or give one to a crystal that really has none."], "caution": "Some of these results are doubtful; see the notes after them.", "structure": {"cell": {"a": 13.512, "b": 3.991, "c": 5.222, "beta": 111.87}, "sites": [["Bi", "4i", 0.3396, 0, 0.3418], ["Fe", "2a", 0, 0, 0], ["F", "4i", 0.0932, 0, 0.4172], ["F", "4i", 0.1501, 0, 0.947], ["F", "4i", 0.2883, 0, 0.7027], ["F", "4i", 0.4911, 0, 0.2335]], "relaxed_in": "r²SCAN+U+rVV10 (U = 2.5 eV on Fe)", "starting_structure": "a calculated one from the Alexandria database"}, "values": {"refractive_index_at_long_wavelengths": 1.87, "electronic_permittivity": 3.49, "refractive_index_at_589_nm": 1.9, "refractive_index_at_589_nm_by_polarisation": {"at 55° from c": 1.89, "at 36° from a": 1.9, "at 15° from b": 1.9}, "birefringence_at_long_wavelengths": 0.014, "birefringence_at_589_nm": 0.013, "abbe_number": 38, "onset_of_direct_absorption_at_1_per_μm_eV": 4.61, "onset_above_band_gap_eV": 1.26, "onset_of_direct_absorption_at_10_per_μm_eV": 6.2, "direct_absorption_at_589_nm_per_μm": 0, "efficiency_of_an_ideal_solar_cell_0.5_μm_thick_by_direct_absorption_percent": 0.1}, "ground_state": {"method": "r²SCAN+U+rVV10", "program": "dft", "energy_above_hull_meV_per_atom": 50, "magnetic_order": "antiferromagnetic"}, "notes_on_the_results": {"notes": ["Every transition is moved up by 0.46 eV, which makes the least direct gap 3.35 eV, as in HSE06. That is also its band gap.", "The transition across r²SCAN+U+rVV10's least direct gap is forbidden or nearly so: its Kane energy 2|p|²/m is under 0.01 eV. The first transition at that point whose mean Kane energy is 1 eV or more lies 2.75 eV higher.", "Direct absorption that is under 1 per μm, but can still matter in a thick piece, begins at the least direct gap of 3.35 eV.", "Some polarisation reaches 1 per μm at 4.30 eV, but from 5.40 to 5.70 eV none does, and only at 5.74 eV do they all. The first polarisation lies at 41° from c and the last at 38° from b, 72° apart. In between, the strongest absorption falls back to 0.80 per μm, at 5.11 eV.", "Up to 10 eV, the mean ε₂, smoothed by 0.1 eV, has a peak of 6.8 at 8.7 eV.", "Spin–orbit coupling, which is left out, narrows the band gap by an estimated 0.65 eV, and may move the onsets by as much. The Abbe number would be lower, with the edge so near to blue light. A solar cell's efficiency could be far from this one.", "A weaker band lies below the main absorption, and the onset at 1 per μm may be either's.", "The remaining notes are on the crystal's structure and ground state.", "The crystal's relaxation moved far from the starting structure.", "The crystal's strongest bonds, judged by their lengths, formed layers before its relaxation, and now form a three-dimensional network.", "Another structure of this formula, one built by analogy with a form of FeSb₂F₈, in space group C2/m too but with its atoms arranged differently, lies 12 meV per atom below the crystal.", "Against the structure on which the magnetic orders were first compared, the lowest one's relaxation strains the crystal by up to 2.6% and shifts atoms by up to 0.08 Å."]}, "run_times": {"this_property": ["HSE06 single point with band energies, 2 runs (22 atoms, 36 k-points, bands at 6 k-points, spin-polarised): 42 to 45 s each on 16 vCPUs (AMD EPYC).", "PBEsol+U single point, 2 runs (22 atoms, 12 k-points, spin-polarised): 7 to 13 s each on 4 vCPUs (Intel Xeon).", "PBEsol+U search for the lowest filling of the orbitals (22 atoms, 12 k-points, spin-polarised, light settings): 20 s on 4 vCPUs (Intel Xeon).", "r²SCAN+U+rVV10 single point with independent-particle optics (22 atoms, 168 k-points, 172 bands, k·p interpolation between the k-points, spin-polarised): 1.9 min on 16 vCPUs (AMD EPYC).", "r²SCAN+U+rVV10 single point with independent-particle optics (22 atoms, 168 k-points, 1 k-point for the optics, 43 empty bands, spin-polarised): 55 s on 16 vCPUs (AMD EPYC).", "Together these used 71 vCPU-minutes."]}}